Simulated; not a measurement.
{"formula": "LaYAu2", "space_group": "P4/mmm", "property": "plasma frequency and Fermi velocity", "method": {"name": "r²SCAN", "program": "The DFT code and BoltzTraP2 26.3.1", "known_error": "In our tests on 28 metals, its plasma frequencies missed the measured ones by 13% in the median and were mostly too high, most of all in the magnets Fe and FeSn, at 1.7 and 2.6 times the measured."}, "notes": ["BoltzTraP2 interpolated the bands from 195 irreducible k-points. The sums over the Fermi surface are at 300 K, without spin–orbit coupling. The plasma frequency is Drude's, unscreened. All electrons are taken to have one mean free path λ, which isn't calculated. Correlations that make electrons heavier are left out."], "caution": "The crystal's structure or ground state is in some doubt; see the notes after the results.", "values": {"plasma_frequency_eV": 4.7, "rms_fermi_velocity_1e5_m_per_s": 5.67, "resistivity_times_mean_free_path_1e-16_ohm_m2": 13.6, "lowest_plasma_frequency_eV": 3.46, "highest_plasma_frequency_eV": 5.21, "resistivity_times_mean_free_path_along_best_axis_1e-16_ohm_m2": 11.4, "resistivity_times_mean_free_path_along_worst_axis_1e-16_ohm_m2": 22.0}, "structure": {"cell": {"a": 3.639, "c": 7.487}, "sites": [["La", "1a", 0, 0, 0], ["Y", "1b", 0, 0, 0.5], ["Au", "2h", 0.5, 0.5, 0.2784]], "relaxed_in": "r²SCAN", "starting_structure": "a calculated one from the Alexandria database"}, "ground_state": {"method": "r²SCAN", "program": "dft", "energy_above_hull_meV_per_atom": 52, "magnetic_order": "none"}, "notes_on_the_results": {"notes": ["The plasma frequency is 5.21 eV in the ab plane and 3.46 along c, with a root mean square of 4.70. On their own k-mesh, these sums have 0.65 states per eV and atom at the Fermi level.", "The resistivity times λ is 11.4 × 10⁻¹⁶ Ω m² in the ab plane and 22.0 along c, with a harmonic mean of 13.6.", "The remaining notes are on the crystal's structure and ground state.", "Another structure of this formula, one from OQMD in space group Amm2, lies 32 meV per atom below the crystal."]}, "run_times": {"this_property": ["r²SCAN single point with band energies, 3 runs (4 atoms, 432 k-points): from 9 s (bands at 90 k-points) to 22 s (bands at 320 k-points) on 4 vCPUs (Intel Xeon), summing to 44 s.", "BoltzTraP2, band interpolation and Boltzmann transport, 2 runs (4 atoms, 5 bands): 7 s (195 irreducible k-points) and 10 s (90 irreducible k-points) on 4 vCPUs (AMD EPYC).", "Together these used 4.1 vCPU-minutes."]}}